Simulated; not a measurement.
{"formula": "Pb2ZrTiO6", "space_group": "R3m", "property": "Seebeck coefficient against doping and temperature", "of": {"carriers": "holes"}, "method": {"name": "Boltzmann equation at a constant relaxation time, on r²SCAN's bands with spin–orbit coupling", "program": "The DFT code and BoltzTraP2 26.3.1"}, "notes": ["BoltzTraP2 interpolated the bands from 220 k-points that symmetry leaves distinct, and misses further points near the edges by about 1 meV.", "Each mass is that of one parabolic band with as many holes and the same conductivity or Seebeck coefficient.", "The values without an axis are for grains of all orientations side by side.", "While one sign of carrier conducts, the coefficient depends on how the relaxation time changes with energy, and not on its length. The second set of values has scattering in proportion to the density of states, which in doped crystals missed measurements by more, nearly always falling short, and sometimes had the wrong sign.", "The highest power factor is sought among the dopings of 10¹⁷ to 10²¹ per cm³ that give the coefficient the carriers' own sign, and leave the Fermi level within 0.5 eV of the gap.", "Doping only moves the Fermi level in the static crystal's bands, which is crude at 10²¹ per cm³. Phonon drag and polarons are left out, and whether the crystal can be so doped or so heated isn't calculated.", "The remaining notes are on the crystal's structure and ground state.", "In a wide-gap oxide of Ti, V, Nb, Ta, Mo or W, the gap in r²SCAN is typically 0 to 15% below the measured edge of absorption, by our tests."], "caution": "Some of these results are doubtful; see the notes after them.", "structure": {"cell": {"a": 5.735, "c": 14.245}, "sites": [["Pb", "3a", 0, 0, 0], ["Pb", "3a", 0, 0, 0.4975], ["Zr", "3a", 0, 0, 0.7296], ["Ti", "3a", 0, 0, 0.2297], ["O", "9b", 0.1667, 0.8333, 0.2936], ["O", "9b", 0.1768, 0.8232, 0.7987]], "relaxed_in": "r²SCAN", "starting_structure": "a calculated one from the Materials Project"}, "values": {"net_doping_per_cm3": [1e+18, 1e+19, 1e+20, 1e+21], "seebeck_coefficient_microvolt_per_K": {"300 K": [570, 373, 183, 53], "600 K": [656, 458, 263, 96], "900 K": [708, 510, 313, 134]}, "seebeck_coefficient_with_scattering_by_density_of_states_microvolt_per_K": {"300 K": [525, 328, 143, 28], "600 K": [607, 409, 215, 52], "900 K": [653, 455, 259, 77]}, "seebeck_coefficient_by_axis_microvolt_per_K": {"a": {"300 K": [572, 374, 184, 54], "600 K": [657, 459, 265, 97], "900 K": [709, 511, 314, 134]}, "c": {"300 K": [567, 369, 180, 51], "600 K": [653, 455, 260, 95], "900 K": [706, 508, 311, 134]}}, "conductivity_over_relaxation_time_1e18_per_ohm_m_s": {"300 K": [0.038, 0.38, 3.8, 34], "600 K": [0.036, 0.36, 3.6, 32], "900 K": [0.033, 0.32, 3.2, 28]}, "conductivity_over_relaxation_time_by_axis_1e18_per_ohm_m_s": {"a": {"300 K": [0.04, 0.4, 4.1, 36], "600 K": [0.039, 0.39, 3.8, 34], "900 K": [0.035, 0.35, 3.4, 30]}, "c": {"300 K": [0.034, 0.34, 3.4, 29], "600 K": [0.032, 0.32, 3.1, 27], "900 K": [0.028, 0.28, 2.8, 24]}}, "fermi_level_below_the_valence_band_top_eV": {"300 K": [-0.11, -0.05, 0.02, 0.19], "600 K": [-0.27, -0.15, -0.02, 0.17], "900 K": [-0.46, -0.28, -0.09, 0.14]}, "conductivity_mass_in_electron_masses": {"300 K": [0.74, 0.74, 0.74, 0.83], "600 K": [0.78, 0.78, 0.79, 0.89], "900 K": [0.87, 0.87, 0.88, 1.0]}, "seebeck_mass_in_electron_masses": {"300 K": [1.8, 1.8, 1.8, 1.8], "600 K": [1.8, 1.8, 1.8, 1.7], "900 K": [1.8, 1.8, 1.8, 1.7]}, "highest_power_factor_over_relaxation_time_1e10_W_per_m_K2_s": {"300 K": 13, "600 K": 34, "900 K": 52}, "doping_at_that_power_factor_per_cm3": {"300 K": 2e+20, "600 K": 4e+20, "900 K": 7e+20}, "seebeck_coefficient_at_that_power_factor_microvolt_per_K": {"300 K": 143, "600 K": 148, "900 K": 161}, "gap_of_these_bands_eV": 2.96}, "ground_state": {"method": "r²SCAN", "program": "dft", "energy_above_hull_meV_per_atom": 31, "magnetic_order": "none"}, "notes_on_the_results": {"notes": ["The bands have a gap of 2.96 eV, against a gap of 3.00 eV without spin–orbit coupling.", "Within 0.3 eV of their top, the valence bands have maxima at the zone-boundary point k = (0, 0.5, 1) (3 valleys). Here k is in the reciprocal axes of the conventional cell. Valleys with a barrier of under 15 meV between them count as one.", "The remaining notes are on the crystal's structure and ground state.", "Another structure of this formula, one from the Materials Project in space group P4mm, lies 10 meV per atom below the crystal."], "on_the_method": {"known_error": "In our only tests with gaps over 1 eV in r²SCAN, on three oxides and TiCoSb, whose gaps reach 2.2 eV, it fell short of all 14 measured coefficients, typically by a third."}}, "run_times": {"this_property": ["r²SCAN+SOC single point with band energies, 3 runs (10 atoms, 4×4×4 k-mesh): from 13 s (bands at 44 k-points) to 24 s (bands at 141 k-points) on 16 vCPUs (AMD EPYC), summing to 55 s.", "BoltzTraP2, band interpolation and Boltzmann transport (10 atoms, 20 bands, 220 irreducible k-points): 6 s on 4 vCPUs (AMD EPYC).", "BoltzTraP2, band interpolation and search for valleys (10 atoms, 20 bands, 220 irreducible k-points): 3 s on 4 vCPUs (AMD EPYC).", "Together these used 15 vCPU-minutes."]}}